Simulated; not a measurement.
{"material": "amorphous La₂Hf₂O₇", "defect": "holes trapped by the film itself, singly and as a closed-shell pair", "method": "These results are calculated by density functional theory, in the hybrid HSE06 unless a key names another functional. The film is modelled by 6 periodic cells, with no surface, which were chosen from 8 for a low energy and a wide gap. First the learned potential PET-MAD-S 1.6 quenched them from the melt at about 80 K/ps, with springs to keep hot anions from pairing. r²SCAN then aged each by keeping whichever of over 100 local disturbances lowered it, and r²SCAN+rVV10 relaxed it to zero stress. Plain r²SCAN then relaxed its atoms once more. Each site is one cell, with the deepest trap that was found in it at each charge. A pair can lie elsewhere than a single carrier, or switch several bonds, so U needn't be one trap's. Our plane-wave PAW DFT code relaxed each charge at fixed volume and spin, first in r²SCAN (500 eV) from distorted starts and from the neighbouring charges' structures, and then in HSE06 (450 eV) from the best of those, at Γ. Spin–orbit coupling and zero-point motion are left out. Charged cells have Kumagai and Oba's correction, and vertical levels that of Gake et al., both in our own code, with the film's dielectric constants from perturbation theory in r²SCAN, at Γ in one to three of its cells.", "known_error": "In our tests, mostly on vacancies, H and main-group guests in oxides and nitrides, a site's thermodynamic level in HSE06 moved by 0.05 eV in VASP at the same structures (root mean square), by 0.2 in a cell four times as large, and by 0.2 with 60% more starts, which moved a mean of six sites by 0.1. Most hardly moved, and a few by 1 eV or more. Those starts moved HSE06's vertical levels by 0.4 eV, and formation energies in both HSE06 and r²SCAN by 0.2, apart from two sites in Si₃N₄. Where we compared them, HSE06's gaps of such cells lay from about 1.5 eV under measured ones (SiO₂ and AlN) to about 1 over (Nb₂O₅), so whether a level near an edge is in a real film's gap isn't settled.", "check_against_measurements": "In HSE06, eleven vertical levels in amorphous oxides were 0.9 eV from measured absorption, photoemission and detrapping energies (root mean square), which misses our bar of 0.6, though an absorption also has the attraction that these leave out. The error in a change was 1.2 eV, against 2.1 for predicting none. HSE06's thermodynamic levels in two silicate glasses failed against redox potentials in melts: under 80% of pairs were in order, and changes were worse than predicting none. A melt compensates each charge and these cells don't, and the errors follow the defect's charge, by about 1 eV for each unit.", "definitions": "A level is the Fermi level at which two relaxed charges are equal in energy, whatever barrier lies between them. A vertical level keeps the atoms of its first charge, and has no attraction between electron and hole. Each method's edges are its own highest filled and lowest empty levels of the same cell with nothing added. They can be tail states, and they and the film's own traps can lie on the miscoordinated atoms that a fast quench leaves. U is the level at which a charge gains an electron less that at which it loses one. A carrier counts as spread if under about half of it lies in a sphere of 15 atoms' volume. So small a cell can't hold a shallow, hydrogen-like state. A state with no unpaired electron is spin-restricted. Each method has its own state of each charge, which is the lowest that it found, except that one with a spread carrier has to be 0.7 eV lower to count. Charges that weren't tried can be lower, as the film itself can trap further carriers. A bond is any contact within 0.45 Å of the covalent radii's sum that no third atom bridges at over 80°. An atom's spin or share is that in its Voronoi cell.", "charges_tried": ["+2", "+1", "0"], "site": "4 of 6", "the_host_cells_atoms_by_number_of_bonds_in_r2scan": {"Hf": {"5": 1, "6": 17, "7": 2}, "La": {"6": 4, "7": 8, "8": 8}, "O": {"3": 20, "4": 45, "5": 5}}, "structure_before_relaxing_made_from_the_r2scan_host": {"lattice_angstrom": [[12.115, -0.033, -0.214], [-0.045, 11.335, 0.431], [-0.214, 0.438, 11.78]], "positions_angstrom": {"Hf1": [11.78, 10.47, 8.44], "Hf2": [11.48, 3.93, 7.73], "Hf3": [9.58, 3.86, 5.01], "Hf4": [0.79, 9.04, 11.22], "Hf5": [2.85, 4.09, 6.02], "Hf6": [7.45, 6.61, 6.14], "Hf7": [3.9, 0.92, 6.34], "Hf8": [0.33, 4.53, 2.94], "Hf9": [9.49, 1.21, 7.01], "Hf10": [3.72, 2.42, 3.08], "Hf11": [0.78, 6.91, 5.06], "Hf12": [2.95, 10.09, 8.84], "Hf13": [5.0, 4.72, 8.55], "Hf14": [10.8, 7.06, 7.2], "Hf15": [3.25, 10.85, 0.73], "Hf16": [1.59, 2.28, 0.96], "Hf17": [5.7, 8.06, 9.37], "Hf18": [6.61, 2.56, 7.28], "Hf19": [8.45, 10.87, 1.61], "Hf20": [7.06, 6.31, 0.39], "La21": [6.86, 10.0, 6.96], "La22": [9.32, 9.34, 10.6], "La23": [10.02, 10.01, 4.84], "La24": [6.19, 8.54, 3.3], "La25": [4.07, 7.78, 6.28], "La26": [6.25, 0.02, 9.93], "La27": [6.33, 4.81, 3.33], "La28": [10.46, 1.84, 10.33], "La29": [0.29, 1.5, 4.88], "La30": [9.88, 6.97, 2.95], "La31": [3.67, 7.39, 0.85], "La32": [7.24, 1.2, 3.9], "La33": [8.31, 4.99, 9.38], "La34": [9.49, 2.85, 1.51], "La35": [5.47, 3.1, 11.91], "La36": [1.91, 6.31, 9.0], "La37": [11.8, 10.57, 1.74], "La38": [2.81, 10.19, 4.06], "La39": [11.21, 5.88, 11.34], "La40": [2.29, 2.3, 9.07], "O41": [7.58, 1.0, 8.11], "O42": [5.24, 6.16, 1.79], "O43": [2.29, 2.12, 6.02], "O44": [8.21, 2.67, 5.99], "O45": [6.75, 4.71, 7.19], "O46": [4.05, 3.92, 4.35], "O47": [6.97, 4.8, 12.55], "O48": [9.63, 3.07, 8.34], "O49": [9.87, 9.27, 2.55], "O50": [8.52, 11.35, 6.06], "O51": [7.59, 1.73, 12.24], "O52": [6.16, 7.61, 7.41], "O53": [1.59, 9.38, 1.24], "O54": [10.88, 2.55, 6.19], "O55": [3.54, 2.99, 1.12], "O56": [4.48, 3.05, 7.15], "O57": [9.78, 11.3, 12.07], "O58": [3.11, 10.34, 6.75], "O59": [7.2, 10.55, 3.19], "O60": [10.81, 5.15, 6.13], "O61": [11.02, 7.76, 5.17], "O62": [11.36, 5.74, 8.77], "O63": [7.73, 6.93, 2.14], "O64": [3.67, 7.91, 8.76], "O65": [8.89, 6.51, 7.61], "O66": [11.16, 8.19, 11.64], "O67": [5.08, 9.94, 8.79], "O68": [8.05, 8.41, 5.41], "O69": [10.08, 0.16, 8.59], "O70": [0.92, 4.24, 1.02], "O71": [11.79, 10.57, 10.49], "O72": [5.17, 9.45, 5.15], "O73": [1.14, 8.99, 9.14], "O74": [6.03, 5.98, 9.76], "O75": [3.68, 5.57, 7.15], "O76": [4.15, 9.44, 2.09], "O77": [1.37, 4.11, 7.54], "O78": [9.55, 0.65, 2.72], "O79": [3.93, 0.82, 4.26], "O80": [6.22, 3.16, 9.29], "O81": [11.11, 11.31, 6.64], "O82": [1.38, 11.53, 8.6], "O83": [5.44, 8.06, 11.37], "O84": [8.5, 6.93, 11.04], "O85": [0.31, 10.76, 4.24], "O86": [9.7, 4.05, 11.02], "O87": [10.61, 5.0, 1.75], "O88": [2.54, 0.59, 1.94], "O89": [2.93, 9.93, 10.95], "O90": [0.16, 6.55, 3.17], "O91": [1.44, 4.99, 4.81], "O92": [0.82, 7.02, 7.06], "O93": [1.57, 7.12, 11.24], "O94": [8.52, 5.58, 4.7], "O95": [7.6, 9.7, 0.21], "O96": [7.38, 9.25, 9.27], "O97": [3.92, 0.7, 8.39], "O98": [11.09, 3.34, 3.69], "O99": [11.78, 1.6, 0.8], "O100": [5.69, 2.5, 2.6], "O101": [1.88, 1.43, 11.23], "O102": [4.89, 11.77, 0.14], "O103": [10.6, 8.78, 8.16], "O104": [5.83, 6.6, 4.84], "O105": [2.37, 7.94, 4.63], "O106": [1.59, 2.78, 3.08], "O107": [3.48, 4.38, 9.75], "O108": [12.21, 2.99, 9.39], "O109": [5.9, 1.05, 6.05], "O110": [8.31, 3.3, 3.45]}}, "gap_in_hse06_ev": 5.4, "gap_in_r2scan_ev": 4.3, "levels": [{"charges": "+2/+1", "above_valence_edge_in_hse06_ev": 1.53, "below_conduction_edge_in_hse06_ev": 3.87, "above_valence_edge_in_r2scan_ev": 0.62}, {"charges": "+1/0", "above_valence_edge_in_hse06_ev": 0.85, "below_conduction_edge_in_hse06_ev": 4.56, "above_valence_edge_in_r2scan_ev": 0.2}, {"charges": "+2/0", "above_valence_edge_in_hse06_ev": 1.19, "below_conduction_edge_in_hse06_ev": 4.21, "above_valence_edge_in_r2scan_ev": 0.41}], "vertical_levels": [{"from_charge": "+1", "to_charge": "0", "above_valence_edge_in_hse06_ev": 2.63, "below_conduction_edge_in_hse06_ev": 2.78}], "u_by_charge_in_hse06_ev": {"+1": -0.68}, "states_in_hse06": [{"charge": "+2", "unpaired_electrons": 0, "carriers": "bound", "lowest_of_the_charges_tried_at_fermi_levels": "below 1.19 eV", "correction_included_in_hse06_ev": 0.29, "new_bonds_between_anions": ["O57–O95 at 1.47 Å"], "trapped_pairs": [{"what": "two holes, in a new bond", "mainly_on": [{"atom": "O57", "bonds": "O at 1.48, Hf at 2.20, La at 2.39, La at 2.72, La at 2.81 Å"}, {"atom": "O95", "bonds": "O at 1.48, Hf at 2.19, La at 2.52, La at 2.59 Å"}]}], "other_minima": [{"uncorrected_energy_over_this_in_hse06_ev": 0.06, "unpaired_electrons": 0}], "unpaired_electrons_tried_in_either_method": [0], "starts": {"HSE06": 2, "r²SCAN": 12}, "largest_force_ev_per_angstrom": 0.014, "relaxed_positions_of_atoms_that_moved_over_0.15_angstrom": {"Hf15": [3.41, 10.85, 0.73], "Hf16": [1.49, 2.1, 0.99], "Hf19": [8.64, 10.97, 1.88], "Hf20": [7.07, 6.16, 0.3], "La22": [9.46, 8.93, 10.2], "La23": [10.11, 9.89, 5.08], "La24": [6.33, 8.63, 3.39], "La26": [6.48, 0.14, 10.01], "La28": [10.33, 1.69, 10.36], "La31": [3.81, 7.36, 0.8], "La34": [9.31, 3.0, 1.42], "La35": [5.13, 3.4, 11.81], "La37": [11.89, 10.28, 1.78], "O42": [5.23, 5.66, 1.34], "O47": [7.13, 4.61, 12.2], "O49": [9.82, 9.35, 2.71], "O51": [8.18, 1.58, 11.93], "O55": [3.36, 3.0, 1.16], "O57": [9.44, 10.66, 11.85], "O58": [3.26, 10.33, 6.8], "O59": [7.0, 10.76, 2.89], "O63": [7.62, 6.76, 2.12], "O66": [11.28, 8.09, 11.57], "O67": [5.14, 10.05, 9.03], "O70": [0.74, 4.02, 1.03], "O78": [9.39, 0.82, 2.85], "O83": [5.65, 8.18, 11.45], "O93": [1.76, 7.12, 11.24], "O95": [8.28, 9.68, 0.15], "O99": [11.76, 1.18, 0.73], "O102": [5.04, 11.84, 0.16], "O103": [10.7, 8.79, 8.01], "O108": [12.14, 2.76, 9.34], "O110": [8.17, 3.39, 3.47]}}, {"charge": "+1", "unpaired_electrons": 1, "carriers": "bound", "correction_included_in_hse06_ev": 0.07, "atoms_with_most_spin": [{"atom": "O95", "spin": 0.69, "bonds": "Hf at 2.13, La at 2.51, La at 2.53 Å"}, {"atom": "O57", "spin": 0.29, "bonds": "Hf at 2.07, La at 2.45, La at 2.46, La at 2.49 Å"}], "other_minima": [{"uncorrected_energy_over_this_in_hse06_ev": 0.09, "unpaired_electrons": 1}, {"uncorrected_energy_over_this_in_hse06_ev": 0.2, "unpaired_electrons": 1}], "unpaired_electrons_tried_in_either_method": [1], "starts": {"HSE06": 6, "r²SCAN": 13}, "largest_force_ev_per_angstrom": 0.028, "relaxed_positions_of_atoms_that_moved_over_0.15_angstrom": {"Hf19": [8.48, 10.95, 1.76], "La22": [9.38, 9.24, 10.45], "O57": [9.59, 11.17, 11.97], "O83": [5.56, 8.16, 11.39], "O95": [7.77, 9.72, 0.17], "O99": [11.79, 1.47, 0.72], "O108": [12.18, 2.85, 9.33]}}, {"charge": "0", "unpaired_electrons": 0, "lowest_of_the_charges_tried_at_fermi_levels": "above 1.19 eV", "unpaired_electrons_tried_in_either_method": [0], "starts": {"HSE06": 2, "r²SCAN": 4}, "largest_force_ev_per_angstrom": 0.014}]}